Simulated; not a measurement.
{"formula": "CaTiSi2O7", "space_group": "C2", "property": "band gap under pressure", "method": {"name": "r²SCAN, from cells of slightly less and more volume with the shape and atoms relaxed, at 0 K", "program": "dft", "known_error": "In our tests of r²SCAN on nine mostly stiff crystals without moments, the gap's dE/d ln V was on average 1.0 eV from the measured one and its dE/dP 7 meV per GPa, though a soft crystal's error per GPa can be many times that."}, "notes": ["The remaining notes are on the crystal's structure and ground state.", "In a wide-gap oxide of Ti, V, Nb, Ta, Mo or W, the gap in r²SCAN is typically 0 to 15% below the measured edge of absorption, by our tests."], "values": {"gap_slope_with_pressure_meV_per_GPa": 33.9, "gap_slope_with_log_volume_eV": -5.25, "least_direct_gap_slope_with_log_volume_eV": -5.25, "hydrostatic_bulk_modulus_GPa": 155}, "structure": {"cell": {"a": 6.72, "b": 8.293, "c": 4.595, "beta": 100.71}, "sites": [["Ca", "2a", 0, 0, 0], ["Ti", "2a", 0, 0.602, 0], ["Si", "4c", 0.2143, 0.2764, 0.4229], ["O", "2b", 0, 0.2046, 0.5], ["O", "4c", 0.1246, 0.7859, 0.2725], ["O", "4c", 0.1714, 0.4449, 0.2384], ["O", "4c", 0.2207, 0.6378, 0.7932]], "relaxed_in": "r²SCAN", "starting_structure": "a calculated one from the Alexandria database"}, "ground_state": {"method": "r²SCAN", "program": "dft", "energy_above_hull_meV_per_atom": 29, "band_gap_eV": 3.52, "magnetic_order": "none"}, "notes_on_the_results": {"notes": ["With 2% less and more volume (steps of 0.02 in ln V), and the shape and atoms relaxed, the pressure changes by +3.17 and −3.02 GPa, which is a bulk modulus of 155 GPa. Each 1% of volume changes a by 0.25%, b by 0.47% and c by 0.32%, and the angles too.", "The r²SCAN gap changes by +103 meV when squeezed and by −107 meV when stretched, so dE/d ln V is −5.25 eV and dE/dP is 33.9 meV per GPa.", "The gap stays direct, so the least direct gap has nearly the same slope."]}, "run_times": {"this_property": ["r²SCAN relaxation in a fixed cell, 7 runs (11 atoms, 324 k-points): from 13 s (3 steps) to 23 s (5 steps) on 16 vCPUs (AMD EPYC), summing to 1.9 min.", "r²SCAN single point with band energies, 3 runs (11 atoms, 75 k-points, bands at 72 k-points): 14 s each on 4 vCPUs (AMD EPYC), summing to 42 s.", "Together these used 34 vCPU-minutes."]}}